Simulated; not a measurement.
{"formula": "TlBi4F13", "space_group": "I-4", "property": "refractive index and optical absorption", "method": {"name": "r²SCAN by independent particles, moved to HSE06's gap, without excitons, local fields, phonons or spin–orbit coupling", "program": "dft", "known_error": "In our tests on 54 crystals with direct gaps over 1.2 eV, it missed the refractive index measured below the gap by 3% on average, while Abbe numbers were about a quarter too high, and absorption near the edge was often only half the measured."}, "notes": ["If p, d or f levels of Tl and Bi form a band edge, spin–orbit coupling mixes them, which can brighten a weak or forbidden transition, though not one that parity forbids.", "The onsets share the error of HSE06's gap. In our tests on ten halides of Tl or Pb, HSE06 without spin–orbit coupling missed the measured gap by 0.3 eV on average, either way.", "In our tests on five halides of Tl or Pb, HSE06's gap with the coupling was 0.4 to 1.0 eV narrower than the measured one.", "Coordinates of k are in the reciprocal axes of the conventional cell.", "The remaining notes are on the crystal's structure and ground state.", "Without spin–orbit coupling, the gap in r²SCAN of a compound of Pb, Bi or Po can be far wider than the real one, as it is in PbTe and Bi₂Te₃.", "With spin–orbit coupling a gap in r²SCAN is usually too narrow, so it needn't be nearer the real one than the gap without."], "caution": "Some of these results are doubtful; see the notes after them.", "values": {"refractive_index_at_long_wavelengths": 1.82, "electronic_permittivity": 3.31, "refractive_index_at_589_nm": 1.85, "birefringence_at_long_wavelengths": 0.002, "birefringence_at_589_nm": 0.002, "abbe_number": 38, "onset_of_direct_absorption_at_1_per_μm_eV": 5.59, "onset_above_band_gap_eV": 0.05, "onset_of_direct_absorption_at_10_per_μm_eV": 5.88, "direct_absorption_at_589_nm_per_μm": 0, "efficiency_of_an_ideal_solar_cell_0.5_μm_thick_by_direct_absorption_percent": 0.0}, "structure": {"cell": {"a": 9.178, "c": 6.382}, "sites": [["Tl", "2a", 0, 0, 0], ["Bi", "8g", 0.0513, 0.3023, 0.5053], ["F", "2c", 0, 0.5, 0.25], ["F", "8g", 0.0616, 0.3591, 0.8917], ["F", "8g", 0.0896, 0.8555, 0.6619], ["F", "8g", 0.1187, 0.7599, 0.2797]], "relaxed_in": "r²SCAN", "starting_structure": "a guess, made by putting other elements into another crystal's structure, and relaxing or resizing it with learned potentials"}, "ground_state": {"method": "r²SCAN", "program": "dft", "energy_above_hull_meV_per_atom": 0, "magnetic_order": "none"}, "notes_on_the_results": {"notes": ["Every transition is moved up by 0.66 eV, which makes the least direct gap 5.59 eV, as in HSE06. The band gap in HSE06 is 5.54 eV, and without phonons nothing is absorbed between the two.", "The transition across r²SCAN's least direct gap, at the zone-boundary point k = (0.5, 0, 0.5), is weak: its Kane energy 2|p|²/m is 0.19 eV, as a mean over polarisations (0.21 across c and 0.15 along c). The first transition at that point whose mean Kane energy is 1 eV or more lies 1.23 eV higher.", "Up to 13 eV, the mean ε₂, smoothed by 0.1 eV, has peaks of 1.2 at 6.0 eV, 4.7 at 7.3 eV, 6.7 at 8.6 eV and 5.4 at 9.8 eV.", "Spin–orbit coupling, which is left out, narrows the least direct gap by 0.83 eV, and may move the onsets by as much."]}, "run_times": {"this_property": ["HSE06 single point with band energies (18 atoms, 3×3×3 k-mesh, bands at 5 k-points): 37 s on 16 vCPUs (Intel Xeon).", "r²SCAN single point with independent-particle optics (18 atoms, 81 k-points, 139 bands, k·p interpolation between the k-points): 81 s on 4 vCPUs (Intel Xeon).", "r²SCAN single point with independent-particle optics (18 atoms, 81 k-points, 1 k-point for the optics, 36 empty bands): 56 s on 4 vCPUs (Intel Xeon).", "Together these used 19 vCPU-minutes."]}}